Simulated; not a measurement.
{"formula": "CuWO4", "space_group": "P-1", "property": "magnetic ordering temperature, exchange couplings and magnons", "method": {"name": "r²SCAN+U (U = 3 eV on Cu and 3 eV on W) fit to collinear orders' energies, with a classical Monte Carlo", "program": "The DFT code and UppASD 6.0.2", "known_error": "Our tests had too few crystals with such spins to give its error."}, "notes": ["These values belong to the calculated collinear order, which may well not be the real one, and another order would have others.", "The couplings are from the energies of collinear orders, with the relaxed crystal held. 23 runs were made, in cells of up to 24 atoms. The k-meshes have 30 to 60 points.", "Without a U, this fit gave KCuF₃ five times its measured temperature, so with spins on Cu its temperatures may be far too high.", "The model leaves out anisotropy, which can hold a collinear order against a small gain.", "The Curie–Weiss temperature is much rougher than an ordering temperature, and can have the wrong sign where couplings compete.", "A coupling's neighbours are the number of such pairs that an atom of its first site has, on average.", "With the same couplings, quantum spins S would have mean-field and Curie–Weiss temperatures (S + 1)/S times as large as these classical ones.", "With a U the couplings and magnons may still be too strong. Classical spins order too low, which can hide that in the temperature.", "The values leave out spin–orbit coupling.", "The remaining notes are on the crystal's structure and ground state.", "A crystal with this formula and space group has been made, but this one began from another, predicted structure, and needn't have the same arrangement of atoms.", "In our tests on ten oxides and oxychlorides of divalent Cu, the gap in r²SCAN with a U missed measured ones by 0.4 eV on average, and was from 1.0 too narrow to 0.4 too wide.", "r²SCAN+U can choose the wrong magnetic order, or give one to a crystal that really has none."], "caution": "Some of these results are doubtful; see the notes after them.", "values": {"neel_temperature_K": null, "mean_field_temperature_K": null, "curie_weiss_temperature_K": -2.7, "model_keeps_the_order": false, "magnon_bandwidth_meV": null, "mean_spins_with_what_they_induce_μB": {"Cu": 1.0}, "chief_couplings": [{"pair": "Cu–Cu", "distance_Å": 2.93, "neighbours": 1, "spins": "opposed", "J_meV": -0.9}, {"pair": "Cu–Cu", "distance_Å": 4.87, "neighbours": 1, "spins": "opposed", "J_meV": -0.12}, {"pair": "Cu–Cu", "distance_Å": 4.92, "neighbours": 2, "spins": "parallel", "J_meV": -0.01}, {"pair": "Cu–Cu", "distance_Å": 5.16, "neighbours": 1, "spins": "opposed", "J_meV": -0.05}, {"pair": "Cu–Cu", "distance_Å": 5.24, "neighbours": 1, "spins": "opposed", "J_meV": -1.4}, {"pair": "Cu–Cu", "distance_Å": 5.3, "neighbours": 1, "spins": "opposed", "J_meV": 0.51}, {"pair": "Cu–Cu", "distance_Å": 5.9, "neighbours": 2, "spins": "parallel", "J_meV": 0.01}, {"pair": "Cu–Cu", "distance_Å": 6.34, "neighbours": 2, "spins": "parallel", "J_meV": 0.29}, {"pair": "Cu–Cu", "distance_Å": 6.55, "neighbours": 2, "spins": "parallel", "J_meV": 0.23}, {"pair": "Cu–Cu", "distance_Å": 6.63, "neighbours": 1, "spins": "opposed", "J_meV": 0.2}]}, "structure": {"cell": {"a": 4.916, "b": 5.897, "c": 6.545, "alpha": 74.11, "beta": 91.92, "gamma": 71.17}, "sites": [["Cu", "2i", 0.1528, 0.2911, 0.1913], ["W", "2i", 0.3284, 0.3461, 0.6413], ["O", "2i", 0.0508, 0.2834, 0.4802], ["O", "2i", 0.1548, 0.3784, 0.8837], ["O", "2i", 0.4149, 0.956, 0.2553], ["O", "2i", 0.4509, 0.447, 0.344]], "relaxed_in": "r²SCAN+U (U = 3 eV on Cu and 3 eV on W)", "starting_structure": "a calculated one from the Alexandria database"}, "ground_state": {"method": "r²SCAN+U", "program": "dft", "energy_above_hull_meV_per_atom": 45, "magnetic_order": "antiferromagnetic"}, "notes_on_the_results": {"notes": ["Some of its fitted couplings may be false, so none of these values can be relied on.", "They are fitted to E = −Σ J e·e over pairs of unit vectors, so a positive J favours parallel spins. There are 12 couplings, out to 6.6 Å, which take in those of longer bonds. Of the couplings, 2 are too small to tell from none, and taken as none. The fit has no separate term for one bond within that reach, at 6.23 Å, so its coupling is either missing or taken in by others. The fit misses the energies by 0.01 meV per spin, where those energies span 3.0 meV per spin. One of the orders lies 0.14 meV per spin below the calculated order.", "All of one atom's couplings add up to: Cu +2.81 meV. In such a sum each counts as positive where it favours this order. In the model, parallel spins lie 1.8 meV per spin above this order, with the structure held.", "Cooled in UppASD, the model ends in a spiral or canted state, 0.18 meV per spin below this order. That gain is 11.6% of the cooled state's energy. In that state the Cu–Cu pairs at 5.30 Å that are opposed in this order have a mean cosine of +0.05, and the Cu–Cu pairs at 6.63 Å that are opposed in this order have a mean cosine of +0.97.", "In a classical Monte Carlo (UppASD) the cooled state orders at 4.6 K, against 12 K in mean field. Since that state isn't the collinear order that was calculated, neither of its temperatures is given as a value.", "The fit has strong couplings of opposite signs at about 5.2 Å. They may stand in for a longer bond that it lacks, in which case its ordering temperature and magnons may be far off.", "The remaining notes are on the crystal's structure and ground state.", "The crystal lies 45 meV per atom above another structure of this formula, a measured one (COD 2101692) in space group P-1 too but with its atoms arranged differently."]}, "run_times": {"this_property": ["r²SCAN+U single point, 2 runs (12 atoms, 60 k-points, spin-polarised): 18 to 29 s each on 4 vCPUs (AMD EPYC).", "r²SCAN+U single point, 21 runs (24 atoms, spin-polarised): from 13 s (30 k-points) to 21 s (32 k-points) on 16 vCPUs (AMD EPYC), summing to 5.6 min.", "UppASD, classical Heisenberg Monte Carlo temperature scan with the model's ground state (2 spins and 14 couplings per cell, supercells of some thousands of spins): 29 s on 16 vCPUs (AMD EPYC).", "Together these used 1.7 vCPU-hours."]}}